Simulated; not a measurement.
{"formula": "RbZn4As3", "space_group": "R-3m", "property": "spin–orbit splittings at the band edges", "method": {"name": "r²SCAN with spin–orbit coupling", "program": "dft", "known_error": "In our tests on 11 semiconductors with no atom heavier than tellurium, r²SCAN's split-off energies were typically 5% under the measured ones (in Carrier and Wei, arXiv:cond-mat/0403409), while its gaps are usually too narrow, and its spin splittings have had only one test against measurement (Sakano et al., arXiv:1205.3005)."}, "notes": ["The bands, and so the gap, were made self-consistent with spin–orbit coupling, with no atom moved.", "The crystal has an inversion, which with time reversal keeps every level twofold, so no band's spins are split."], "caution": "Some of these results are doubtful; see the notes after them.", "values": {"r²SCAN_gap_without_the_coupling_eV": 0.29, "r²SCAN_gap_with_the_coupling_eV": 0.2, "valence_top_at": "Γ", "conduction_bottom_at": "Γ", "valence_spin_splitting_meV": 0, "valence_spin_splitting_coefficient_α_eV_Å": 0, "conduction_spin_splitting_meV": 0, "conduction_spin_splitting_coefficient_α_eV_Å": 0}, "measured": ["Measured on RbZn4As3 (P4/mmm): band gap 0.58 eV (polycrystal, Arrhenius fit of intrinsic resistivity above 595 K)."], "structure": {"cell": {"a": 4.168, "c": 35.956}, "sites": [["Rb", "3a", 0, 0, 0], ["Zn", "6c", 0, 0, 0.196], ["Zn", "6c", 0, 0, 0.4172], ["As", "3b", 0, 0, 0.5], ["As", "6c", 0, 0, 0.2636]], "relaxed_in": "r²SCAN", "starting_structure": "a guess, made by putting other elements into another crystal's structure, and relaxing or resizing it with learned potentials"}, "ground_state": {"method": "r²SCAN", "program": "dft", "energy_above_hull_meV_per_atom": 20, "magnetic_order": "none"}, "notes_on_the_results": {"notes": ["In so narrow a gap the coupling may have inverted the bands, which this calculation doesn't check.", "Without the coupling, neither edge is a threefold level that lies clear of the other bands, so no split-off energy is given.", "The remaining notes are on the crystal's structure and ground state.", "The crystal lies 20 meV per atom above another structure of this formula, a measured one (COD 4326074) in space group P4/mmm.", "In r²SCAN, a gap as narrow as this crystal's is often half the real one, or less."]}, "run_times": {"this_property": ["r²SCAN+SOC single point with band energies (8 atoms, 100 k-points, with a search for the band edges over many further k-points): 11 s on 16 vCPUs (Intel Xeon)."]}}